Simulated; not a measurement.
{"title": "First ligand exchange, on β-Si₃N₄(0001) with 6.0 NH₂ and 6.0 NH per nm²: Ge(OMe)₄ binds at N–H and loses OMe as MeOH", "sort": "first ligand exchange", "process": "Steps of this sort occur in a precursor's half-cycle of atomic layer deposition. These molecules and this surface are one of many combinations that were calculated for comparison, and need not be a working process.", "equation": "N–H* + Ge(OMe)₄ → N–Ge(OMe)₃* + MeOH", "notation": "A star marks what is bound to the surface. OMe is methoxo.", "surface": "β-Si₃N₄(0001) with 6.0 NH₂ and 6.0 NH per nm²", "molecules": ["Ge(OMe)₄, tetramethoxygermane", "MeOH, methanol"], "series": [{"series": "on several surfaces: Ge(OMe)₄ binds at X–H and loses OMe as MeOH", "what_changes": "the surface", "here": "β-Si₃N₄(0001) with 6.0 NH₂ and 6.0 NH per nm²"}, {"series": "on β-Si₃N₄(0001) with 6.0 NH₂ and 6.0 NH per nm²: M(OMe)₄ binds at N–H and loses OMe as MeOH", "what_changes": "the central atom M", "here": "Ge"}, {"series": "on β-Si₃N₄(0001) with 6.0 NH₂ and 6.0 NH per nm²: GeL₄ binds at N–H and loses L as HL", "what_changes": "the ligand L", "here": "OMe"}], "method": {"slab": "The slab was cut from the bulk crystal, with five atomic planes. Its lowest layers are held at the bulk's places, and their cut bonds are capped with H. Its top was annealed with the learned potential PET-MAD-S 1.6, and r²SCAN+rVV10 then chose among several forms. The cell has r²SCAN+rVV10's own lattice constants. The crystal's own narrow channels run straight through the slab, to its held back. For this record DFT relaxed all but the 60 held atoms of the slab's 159 (Si₄₅N₆₉H₄₅), in a periodic cell of 13.16 by 13.16 Å at 120° (1.50 nm²) that is 27.5 Å high. Any DFT that went into making the slab beforehand, as for its lattice constants, was done in our DFT code, another plane-wave PAW code.", "dft": "Plane-wave PAW DFT in VASP 6.6.1, with a cutoff of 500 eV, the Γ point alone, Gaussian smearing of 0.01 eV and a dipole correction. Each gas is one molecule in a box, at the same cutoff. The PAW datasets are VASP's C_GW_new, Ge_d, H_GW, N_GW_new, O_GW_new and Si, whose projectors are applied in real space on slabs. Structures were converged on r²SCAN+rVV10's own forces, to 0.03 eV/Å unless a doubt says otherwise, by our optimiser, in which a learned potential only chooses the next point. Each energy is then a single point from a fresh start, with its total moment held at a whole number. Where a closed shell on a slab had orbitals that polarise easily, or a narrow gap, a start with opposed moments was tried too, and a triplet if that won, if the gap was narrow or, in r²SCAN+rVV10, if one atom had filled and empty levels close together. A molecule with a small gap was tried at other total moments. Other methods began from r²SCAN+rVV10's moments, and on a slab kept an open shell's total. The lowest state is given, and that search can miss a lower one. The values in HSE06-D3(BJ), rev-vdW-DF2 and RPBE are such single points on r²SCAN+rVV10's structures, and not those methods' own minima or saddles. RPBE has no dispersion term, so can put a state that dispersion binds, as it does a large adsorbed molecule, far too high. Short launches in RPBE start each run, seed its spins, and print the charges of r²SCAN+rVV10's orbitals, which they then hold still. Their energies and forces, of which VASP can warn, aren't used.", "search": "Paths were searched with the potential PET-MAD (PET-MAD-S 1.6, learned from r²SCAN without spin), with D3(BJ) added. From 8 choices of reacting atoms it relaxed 224 poses with the bonds half made, tried to climb from 32 of them to saddles, and drove the bonds from 20 other starts, and found 39 paths, repeats included. The choices were of these sorts: at an NH₂ bonded to one Si, with that group's own hydrogen; at an NH bonded to two Si, with that group's own hydrogen; at an NH₂ bonded to one Si, whose proton is passed on by an NH bonded to two Si; at an NH bonded to two Si, whose proton is passed on by an NH₂ bonded to one Si. A second learned potential made 192 further searches for saddles and relaxed 200 poses of the adsorbed gas. 6 of the lowest paths were then tried in DFT. The record gives one that runs downhill from the gas if there is one, and otherwise the lowest, preferring those without side reactions. Each saddle has a negative curvature in DFT, and was followed down on both sides. A lower path, or another reaction altogether, may exist. Any barrier between the gas and the path's start wasn't searched for in DFT.", "clusters": "A value “on a cluster” is the slab's in HSE06-D3(BJ), plus the named method's less HSE06-D3(BJ)'s on C4H17GeNO4Si, which is cut from each structure around the reacting atoms, with H on its 3 cut bonds. A gas is its own cluster. Those runs are PySCF's, all-electron and scalar-relativistic (X2C), with density fitting and no counterpoise correction. The functionals are in x2c-TZVPPall with added diffuse functions, and the VV10 and rVV10 terms are evaluated on densities that were converged without them. Whatever the cluster leaves out, such as most of a molecule's binding by dispersion, stays the hybrid's. As a test of the cut, the change from r²SCAN+rVV10 to HSE06-D3(BJ) in the barrier differs by 0.01 eV between cluster and slab, or 1% of that value. In six other cases, ωB97M-V's values on a cluster lay a mean 0.07 eV (6%) from its values on the whole slab in our DFT code, mostly binding more, and 0.19 eV (25%) for one adsorption.", "zero_point_terms": "They are harmonic, from the vibrations of 13 atoms at and around the reacting bonds, with all the others held. Each is for r²SCAN+rVV10's own states, and needn't suit a method whose value is between others. None is given for a value whose free molecule isn't wholly among those atoms. DFT's are from central differences of 0.03 Å, which soften the turning of an X–H, so that a free H₂'s or HF's reads up to about 200i cm⁻¹. "}, "known_errors": ["This sort of step missed our check against measurements. Against 4 measured apparent activation energies, of silanes with silica's OH and of water with Al–CH₃, with zero-point terms added, r²SCAN+rVV10 was off by 0.27 eV on average (31% of their mean size), and too low in 2. On the same structures the error was 0.26 eV (30%) in HSE06-D3(BJ), 0.28 eV (33%) in rev-vdW-DF2, 0.48 eV (56%) in RPBE. Of 5 differences over 0.3 eV between those cases, r²SCAN+rVV10 had the right sign in 3, and was off by 0.45 eV (55%) on average. One reference was measured in supercritical CO₂, and one is our slope through two measured rates. No barrier of a metal precursor, or on a nitride, was checked. As a rough test of energies, one molecule's ligand exchanges in r²SCAN+rVV10 released this share of a whole cycle's measured heat, which includes the film's condensation: 72% for Al₂O₃. These checks, and any counts of repeated searches, are from calculations in our DFT code, another code. On our DFT code's structures for 81 cases, VASP's barriers and energies differed from that code's by a mean 0.016 eV in r²SCAN+rVV10 (1.4% of their mean size), by 0.009 eV or less in HSE06-D3(BJ) and RPBE (under 1%), and by 0.031 eV in rev-vdW-DF2 (3%). In the 38 quickest of 64 cases that were repeated whole, r²SCAN+rVV10's values differed by a median 0.013 eV (1%). But three of those searches ended with another path or site, and had values up to fourfold, or 1.5 eV, apart.", "In 97 random steps of this kind, searched with one potential, a second search with twice the tries found a path more than 0.1 eV lower, or one with no barrier, in 16, where barriers averaged 0.9 eV. Three slower ones hadn't ended, and neither search can find a mechanism that wasn't among its routes.", "In our DFT code, a finer k-mesh moved barriers and reaction energies by under 0.01 eV on average (under 1%), and by 0.17 eV at most.", "Energies are electronic ones, extrapolated to no smearing, with no zero-point, thermal or entropy terms and no spin–orbit coupling. They hold for this slab and coverage, and the slab's size wasn't varied for this case."], "reacting_bonds": {"site_and_mechanism": "at an NH₂ bonded to one Si, with that group's own hydrogen", "bonds_to_form": ["H137–O167", "Ge160–N134"], "bonds_to_break": ["N134–H137", "Ge160–O167"]}, "outcome": "One saddle was found on the path.", "values": [{"quantity": "barrier", "definition": "The energy of the saddle less that of the adsorbed complex. The path itself starts 0.08 eV above the latter, and no barrier between those two was calculated.", "eV": {"r²SCAN+rVV10": 0.61, "HSE06-D3(BJ)": 0.6, "rev-vdW-DF2": 0.53, "RPBE": 0.73, "ωB97M-V on a cluster": 0.74}, "agreement": "The slab's 3 methods with dispersion span 0.08 eV, or 13% of r²SCAN+rVV10's value.", "zero_point_term_to_add_eV": {"r²SCAN+rVV10": -0.15}}, {"quantity": "saddle's energy from the gas", "definition": "The energy of the saddle less that of the reactants apart. It's negative where the saddle lies below the gas's level.", "eV": {"r²SCAN+rVV10": -0.28, "HSE06-D3(BJ)": -0.18, "rev-vdW-DF2": -0.17, "RPBE": 1.4, "ωB97M-V on a cluster": -0.08}, "agreement": "The slab's 3 methods with dispersion agree on the sign, and span 0.11 eV, or 39% of r²SCAN+rVV10's value. RPBE, without dispersion, has the opposite sign to r²SCAN+rVV10."}, {"quantity": "reverse barrier", "definition": "The energy of the saddle less that of the path's end.", "eV": {"r²SCAN+rVV10": 0.48, "HSE06-D3(BJ)": 0.6, "rev-vdW-DF2": 0.45, "RPBE": 0.66, "ωB97M-V on a cluster": 0.69}, "agreement": "The slab's 3 methods with dispersion span 0.15 eV, or 31% of r²SCAN+rVV10's value.", "zero_point_term_to_add_eV": {"r²SCAN+rVV10": -0.1}}, {"quantity": "largest rise", "definition": "Each method's own largest rise from one state to a later one, between the reactants and the products, among the states that it calculated. In r²SCAN+rVV10 it's from the adsorbed complex to the saddle.", "eV": {"r²SCAN+rVV10": 0.61, "HSE06-D3(BJ)": 0.6, "rev-vdW-DF2": 0.53, "RPBE": 1.4, "ωB97M-V on a cluster": 0.74}, "agreement": "The slab's 3 methods with dispersion span 0.08 eV, or 13% of r²SCAN+rVV10's value.", "zero_point_term_to_add_eV": {"r²SCAN+rVV10": -0.15}}, {"quantity": "adsorption energy", "definition": "The energy of the adsorbed complex less that of the reactants apart. It's negative where the gas binds. In that state N134–Ge160 formed already, though none of the step's bonds has parted. Only places near the reacting sites were searched.", "eV": {"r²SCAN+rVV10": -0.9, "HSE06-D3(BJ)": -0.78, "rev-vdW-DF2": -0.7, "RPBE": 0.68, "ωB97M-V on a cluster": -0.82}, "agreement": "The slab's 3 methods with dispersion agree on the sign, and span 0.20 eV, or 22% of r²SCAN+rVV10's value. RPBE, without dispersion, has the opposite sign to r²SCAN+rVV10."}, {"quantity": "reaction energy", "definition": "The energy of the products apart less that of the reactants apart. It's negative where the step releases energy. The surface after was relaxed from this path's end, and may not be in its lowest form.", "eV": {"r²SCAN+rVV10": -0.4, "HSE06-D3(BJ)": -0.53, "rev-vdW-DF2": -0.35, "RPBE": 0.35, "ωB97M-V on a cluster": -0.5}, "agreement": "The slab's 3 methods with dispersion agree on the sign, and span 0.18 eV, or 45% of r²SCAN+rVV10's value. RPBE, without dispersion, has the opposite sign to r²SCAN+rVV10."}, {"quantity": "reaction energy to the lowest product found", "definition": "The same equation's energy, to the lowest product of a separate search over sites and conformers, which a learned potential proposed and DFT relaxed. No path to that product was calculated. This case's series take this value. Its route or site, before it relaxed: at an NH₂ bonded to one Si, whose proton is passed on by an NH bonded to two Si. In it N104 is bonded to H140, Si68 and Si91; N134 is bonded to H137, Si86 and Ge160; H140 is bonded to N104; Ge160 is bonded to O177, O172, O162 and N134.", "eV": {"r²SCAN+rVV10": -0.48, "HSE06-D3(BJ)": -0.61, "rev-vdW-DF2": -0.4, "RPBE": 0.35}, "agreement": "The slab's 3 methods with dispersion agree on the sign, and span 0.21 eV, or 44% of r²SCAN+rVV10's value. RPBE, without dispersion, has the opposite sign to r²SCAN+rVV10."}, {"quantity": "reaction energy before anything leaves", "definition": "The energy of the path's end less that of the reactants apart.", "eV": {"r²SCAN+rVV10": -0.77, "HSE06-D3(BJ)": -0.78, "rev-vdW-DF2": -0.62, "RPBE": 0.74, "ωB97M-V on a cluster": -0.77}, "agreement": "The slab's 3 methods with dispersion agree on the sign, and span 0.16 eV, or 21% of r²SCAN+rVV10's value. RPBE, without dispersion, has the opposite sign to r²SCAN+rVV10."}, {"quantity": "desorption energy of what leaves", "definition": "The energy of the products apart less that of the path's end. It includes the surface's relaxation afterwards, and no barrier to it was searched for.", "eV": {"r²SCAN+rVV10": 0.37, "HSE06-D3(BJ)": 0.25, "rev-vdW-DF2": 0.27, "RPBE": -0.4, "ωB97M-V on a cluster": 0.27}, "agreement": "The slab's 3 methods with dispersion agree on the sign, and span 0.12 eV, or 32% of r²SCAN+rVV10's value. RPBE, without dispersion, has the opposite sign to r²SCAN+rVV10.", "zero_point_term_to_add_eV": {"r²SCAN+rVV10": -0.05}}], "rate_constants": {"about": "log₁₀ of rates in s⁻¹ over one saddle at one site, by harmonic transition-state theory. Each takes its method's energies, and r²SCAN+rVV10's quantum vibrations of the atoms that the zero-point terms cover, with those under 50 cm⁻¹ raised to that. The spread is that of the methods with dispersion. It isn't the whole error, since tunnelling, other paths, anharmonic motion and the other atoms' entropy are left out. None is given where a barrier is too low for the theory, or from a molecule that the method binds by under 3kT. They haven't been checked against measurements, and aren't rates of growth or etching.", "tables": [{"of": "From the adsorbed complex over the saddle. The molecule can desorb instead, so this doesn't rank gases by how readily they react.", "rates": [{"celsius": 100, "log10_per_second": {"r²SCAN+rVV10": 6.5, "HSE06-D3(BJ)": 6.7, "rev-vdW-DF2": 7.7, "RPBE": null, "ωB97M-V on a cluster": 4.8}, "spread_in_decades": 2.9}, {"celsius": 200, "log10_per_second": {"r²SCAN+rVV10": 7.9, "HSE06-D3(BJ)": 8.1, "rev-vdW-DF2": 8.8, "RPBE": null, "ωB97M-V on a cluster": 6.6}, "spread_in_decades": 2.2}, {"celsius": 300, "log10_per_second": {"r²SCAN+rVV10": 8.8, "HSE06-D3(BJ)": 9.0, "rev-vdW-DF2": 9.6, "RPBE": null, "ωB97M-V on a cluster": 7.7}, "spread_in_decades": 1.9}, {"celsius": 400, "log10_per_second": {"r²SCAN+rVV10": 9.5, "HSE06-D3(BJ)": 9.6, "rev-vdW-DF2": 10.1, "RPBE": null, "ωB97M-V on a cluster": 8.6}, "spread_in_decades": 1.5}]}, {"of": "Backwards from the path's end over the saddle. The molecule can desorb instead, so this doesn't rank gases by how readily they react.", "rates": [{"celsius": 100, "log10_per_second": {"r²SCAN+rVV10": 6.8, "HSE06-D3(BJ)": 5.2, "rev-vdW-DF2": 7.2, "RPBE": null, "ωB97M-V on a cluster": 4.0}, "spread_in_decades": 3.2}, {"celsius": 200, "log10_per_second": {"r²SCAN+rVV10": 7.9, "HSE06-D3(BJ)": 6.6, "rev-vdW-DF2": 8.2, "RPBE": null, "ωB97M-V on a cluster": 5.6}, "spread_in_decades": 2.6}, {"celsius": 300, "log10_per_second": {"r²SCAN+rVV10": 8.6, "HSE06-D3(BJ)": 7.5, "rev-vdW-DF2": 8.9, "RPBE": null, "ωB97M-V on a cluster": 6.7}, "spread_in_decades": 2.2}, {"celsius": 400, "log10_per_second": {"r²SCAN+rVV10": 9.1, "HSE06-D3(BJ)": 8.2, "rev-vdW-DF2": 9.3, "RPBE": null, "ωB97M-V on a cluster": 7.5}, "spread_in_decades": 1.8}]}]}, "notes": ["HSE06-D3(BJ)'s exact exchange is on VASP's coarser grid (PRECFOCK = Fast). "], "states": {"about": "All of these are r²SCAN+rVV10's, unless a key names another method. An atom's number is its place in the cell, and a bonded neighbour is any atom within about 1.3 times the sum of the covalent radii, which at a saddle can be a mere contact. Energies count from the surface before the step, with any arriving gas far away. An imaginary wavenumber is from DFT's curvature along a direction that the optimiser's model gave, so its size is roughly a lower limit. Stiff vibrations are the harmonic ones above 1300 cm⁻¹, of the atoms around the reacting bonds alone. A slab's gap and edges are those of the whole thin slab at its k-points, surface states and underside included, so they aren't the material's own. Where a molecule has no bound empty level, its LUMO is a state of its box. The dipole is the whole cell's, and is positive where its positive end is on top. Bader's charges are from VASP's smooth valence density, in basins that critic2 found, and in tests lay up to 0.23 e from those of our DFT code (about 6% of Si's, and 10% of H's). ", "in_order": [{"state": "the surface before the step", "is": "a minimum", "lengths_Å": {"N134–H137": 1.01}, "stiff_vibrations_per_cm": [1526, 3502, 3603], "bonded_neighbours_Å": {"N134": "H140 1.01, H137 1.01, Si86 1.73", "H137": "N134 1.01"}, "bader_charges_e": {"N134": -1.65, "H137": 0.41}, "gap_eV": {"r²SCAN+rVV10": 3.7, "HSE06-D3(BJ)": 4.14}, "band_edges_from_the_vacuum_eV": {"r²SCAN+rVV10": {"highest_filled": -4.24, "lowest_empty": -0.54}, "HSE06-D3(BJ)": {"highest_filled": -4.87, "lowest_empty": -0.73}}, "dipole_e_Å": 0.75}, {"state": "the arriving gas", "is": "a molecule of GeC₄H₁₂O₄", "lengths_Å": {"Ge160–O167": 1.76}, "stiff_vibrations_per_cm": [1462, 1484, 1492, 2994, 3062, 3096], "bonded_neighbours_Å": {"Ge160": "O172 1.76, O177 1.76, O162 1.76, O167 1.76", "O167": "C166 1.43, Ge160 1.76"}, "bader_charges_e": {"Ge160": 2.43, "O167": -1.18}, "homo_lumo_gap_eV": {"r²SCAN+rVV10": 6.09, "HSE06-D3(BJ)": 7.14}}, {"state": "the adsorbed complex", "is": "a minimum off the path, the lowest that was found with the gas whole, which may lie at another site", "energy_eV": -0.9, "lengths_Å": {"Ge160–O167": 1.82, "Ge160–N134": 2.06, "Ge160–H140": 2.45}, "bonded_neighbours_Å": {"N134": "H140 1.02, H137 1.02, Si86 1.79, Ge160 2.06", "H140": "N134 1.02", "Ge160": "O172 1.79, O167 1.82, O177 1.83, O162 1.83, N134 2.06", "O167": "C166 1.42, Ge160 1.82"}, "bader_charges_e": {"N134": -1.61, "H140": 0.46, "Ge160": 2.44, "O167": -1.2, "sum over the atoms from the gas": -0.19}, "gap_eV": {"r²SCAN+rVV10": 3.89, "HSE06-D3(BJ)": 4.4}, "dipole_e_Å": 0.34}, {"state": "the path's start", "is": "a minimum", "energy_eV": -0.82, "lengths_Å": {"H137–O167": 2.15, "Ge160–N134": 2.0, "N134–H137": 1.02, "Ge160–O167": 1.87}}, {"state": "the saddle", "is": "a saddle", "energy_eV": -0.28, "lengths_Å": {"H137–O167": 1.24, "Ge160–N134": 1.91, "N134–H137": 1.26, "Ge160–O167": 2.19}, "angles_deg": {"N134–H137–O167": 140, "Ge160–O167–H137": 69, "H137–N134–Ge160": 80, "O167–Ge160–N134": 70}, "imaginary_wavenumber_per_cm": 976, "bonded_neighbours_Å": {"N134": "H140 1.03, H137 1.26, Si86 1.78, Ge160 1.91", "H137": "O167 1.24, N134 1.26", "Ge160": "O172 1.77, O162 1.78, O177 1.80, O167 2.19, N134 1.91", "O167": "H137 1.24, C166 1.42, Ge160 2.19"}, "bader_charges_e": {"N134": -1.7, "H137": 0.56, "Ge160": 2.37, "O167": -1.21}, "gap_eV": {"r²SCAN+rVV10": 3.8, "HSE06-D3(BJ)": 4.28}, "dipole_e_Å": 0.53}, {"state": "the path's end", "is": "a minimum", "energy_eV": -0.77, "lengths_Å": {"H137–O167": 0.97, "Ge160–N134": 1.82, "N134–H137": 2.03, "Ge160–O167": 2.97}, "bonded_neighbours_Å": {"N134": "H140 1.03, Si86 1.77, Ge160 1.82", "H137": "O167 0.97", "Ge160": "O172 1.76, O177 1.77, O162 1.77, N134 1.82", "O167": "H137 0.97, C166 1.42"}, "bader_charges_e": {"N134": -1.74, "H137": 0.63, "Ge160": 2.35, "O167": -1.21}, "gap_eV": {"r²SCAN+rVV10": 3.68, "HSE06-D3(BJ)": 4.12}, "dipole_e_Å": 0.73}, {"state": "the surface after the step", "is": "a minimum", "lengths_Å": {"Ge160–N134": 1.79}, "stiff_vibrations_per_cm": [3314], "bonded_neighbours_Å": {"N134": "H140 1.03, Si86 1.74, Ge160 1.79", "Ge160": "O162 1.77, O172 1.77, O177 1.78, N134 1.79"}, "bader_charges_e": {"N134": -1.77, "Ge160": 2.35}, "gap_eV": {"r²SCAN+rVV10": 3.7, "HSE06-D3(BJ)": 4.15}, "band_edges_from_the_vacuum_eV": {"r²SCAN+rVV10": {"highest_filled": -4.28, "lowest_empty": -0.58}, "HSE06-D3(BJ)": {"highest_filled": -4.87, "lowest_empty": -0.72}}, "dipole_e_Å": 0.72}, {"state": "the leaving gas", "is": "a molecule of CH₄O", "lengths_Å": {"H137–O167": 0.96}, "stiff_vibrations_per_cm": [1366, 1465, 1486, 1498, 2981, 3036, 3108, 3800], "bonded_neighbours_Å": {"H137": "O167 0.96", "O167": "H137 0.96, C166 1.42"}, "bader_charges_e": {"H137": 0.6, "O167": -1.16}, "homo_lumo_gap_eV": {"r²SCAN+rVV10": 6.38, "HSE06-D3(BJ)": 7.05}}]}, "structures": {"about": "Positions in Å of the reacting groups and the atoms that hold them, with the vacuum along +z. The slab is periodic in its plane, so two bonded atoms may be printed a cell apart. The minima and saddles are r²SCAN+rVV10's.", "the path's start": "Si86 1.53 9.85 12.95; N134 2.00 8.89 14.41; H137 2.96 8.55 14.34; H140 1.42 8.05 14.41; Ge160 1.99 9.72 16.23; C161 1.23 7.35 17.41; O162 1.92 8.57 17.62; H163 1.05 6.90 18.39; H164 0.27 7.50 16.91; H165 1.84 6.65 16.81; C166 4.71 9.26 17.06; O167 3.84 9.61 15.99; H168 4.23 9.35 18.04; H169 5.06 8.23 16.95; H170 5.59 9.92 17.05; C171 2.97 11.97 17.61; O172 2.00 11.45 16.72; H173 2.85 11.54 18.62; H174 2.82 13.05 17.67; H175 3.99 11.78 17.28; C176 -0.68 10.26 16.92; O177 0.18 9.80 15.90; H178 -0.27 11.14 17.44; H179 -1.64 10.55 16.46; H180 -0.88 9.48 17.67", "the saddle": "Si86 1.53 9.83 12.98; N134 1.97 8.90 14.43; H137 3.14 8.77 14.88; H140 1.57 7.96 14.34; Ge160 1.73 9.64 16.17; C161 1.05 7.27 17.31; O162 1.67 8.52 17.56; H163 0.89 6.77 18.27; H164 0.08 7.38 16.80; H165 1.69 6.62 16.69; C166 4.52 8.13 16.61; O167 3.83 9.11 15.86; H168 3.91 7.78 17.45; H169 4.80 7.28 15.98; H170 5.45 8.56 17.02; C171 3.27 11.38 17.65; O172 2.23 11.26 16.68; H173 3.05 10.79 18.55; H174 3.34 12.43 17.92; H175 4.23 11.04 17.24; C176 -0.79 10.56 16.96; O177 -0.03 9.97 15.92; H178 -0.28 11.43 17.40; H179 -1.74 10.89 16.53; H180 -0.99 9.84 17.77", "the path's end": "Si86 1.53 9.82 13.01; N134 2.00 8.97 14.48; H137 3.77 8.70 15.44; H140 1.74 7.98 14.39; Ge160 1.49 9.65 16.08; C161 1.10 7.26 17.29; O162 1.71 8.54 17.44; H163 1.12 6.76 18.26; H164 0.06 7.33 16.95; H165 1.66 6.64 16.57; C166 4.83 7.83 16.84; O167 4.38 8.99 16.15; H168 4.01 7.35 17.39; H169 5.30 7.11 16.16; H170 5.58 8.17 17.57; C171 2.88 11.31 17.79; O172 2.23 11.19 16.53; H173 2.22 11.02 18.62; H174 3.15 12.36 17.91; H175 3.78 10.69 17.82; C176 -0.90 10.67 17.04; O177 -0.26 9.96 16.00; H178 -0.42 11.63 17.23; H179 -1.93 10.85 16.72; H180 -0.91 10.09 17.98"}, "run_times": ["search for the step's paths with the learned potential PET-MAD and D3(BJ) (180 atoms): 18,012 s on 16 vCPUs (AMD EPYC).", "first guesses at the step's saddles with the learned potential PET-MAD and D3(BJ) (180 atoms): 765 s on 16 vCPUs (AMD EPYC).", "searches for saddles and their ends with a learned potential, and not DFT, 3 runs (180 atoms): 46 to 557 s each on one shared H100.", "relaxations with a learned potential, and not DFT, 2 runs (174 to 180 atoms): 39 to 53 s each on one shared H100.", "checks of the proposed structures with the learned potential PET-MAD and D3(BJ), 2 runs (180 atoms): 43 to 1,535 s each on 8 vCPUs (AMD EPYC).", "search for the lowest product with the learned potential PET-MAD and D3(BJ) (180 atoms): 1,151 s on 16 vCPUs (AMD EPYC).", "single points of a molecule or a capped cluster in HSE06-D3(BJ), ωB97M-V, r²SCAN+rVV10, in a triple-zeta basis, in PySCF, 4 runs (6 to 22 atoms): 21 to 185 s each on 8 vCPUs (AMD EPYC, Intel Xeon).", "single points of a molecule or a capped cluster in HSE06-D3(BJ), ωB97M-V, r²SCAN+rVV10, in a triple-zeta basis, in PySCF, 3 runs (28 atoms): 211 to 258 s each on 16 vCPUs (AMD EPYC, Intel Xeon)."]}